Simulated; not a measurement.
{"formula": "BaZnOTe", "space_group": "P6_3mc", "property": "electric field gradients and quadrupole couplings", "method": {"name": "r²SCAN+rVV10", "program": "dft", "known_error": "In our tests on 74 crystals, 83 quadrupole couplings of various elements lay typically 10% from the measured ones, and within 25% four times in five, though small ones can be far off."}, "notes": ["The gradients are for atoms at rest. Vzz is the tensor's principal value of largest size. A coupling is the size of eQVzz/h, for the isotope's tabulated quadrupole moment Q (Stone, IAEA, INDC(NDS)-0833, 2021).", "Spin–orbit coupling is left out, which can move the gradients at and beside Te. In our tests it moved some heavy elements' by next to nothing, and Bi's in Bi₂Se₃ by over half.", "The remaining notes are on the crystal's structure and ground state.", "The gap of an oxide of Zn, Cd, In or tetravalent Sn in r²SCAN+rVV10 is often half the real one.", "With spin–orbit coupling a gap in r²SCAN+rVV10 is usually too narrow, so it needn't be nearer the real one than the gap without."], "structure": {"cell": {"a": 4.306, "c": 12.624}, "sites": [["Ba", "2b", "1/3", "2/3", 0], ["Zn", "2b", "1/3", "2/3", 0.3008], ["O", "2b", "1/3", "2/3", 0.4503], ["Te", "2a", 0, 0, 0.2207]], "relaxed_in": "r²SCAN+rVV10", "starting_structure": "a calculated one from the Open Quantum Materials Database"}, "values": {"sites": {"Ba": {"Vzz_1e21_V_per_m2": 18.0, "asymmetry": 0.0, "isotope": "137Ba", "quadrupole_coupling_size_MHz": 102, "highest_NQR_line_MHz": 51.2}, "Zn": {"Vzz_1e21_V_per_m2": -7.54, "asymmetry": 0.0, "Vzz_axis": "along c (towards a neighbouring O)", "isotope": "67Zn", "quadrupole_coupling_size_MHz": 22.2, "highest_NQR_line_MHz": 6.67}, "O": {"Vzz_1e21_V_per_m2": 6.55, "asymmetry": 0.0, "isotope": "17O", "quadrupole_coupling_size_MHz": 4.06, "highest_NQR_line_MHz": 1.22}, "Te": {"Vzz_1e21_V_per_m2": -15.5, "asymmetry": 0.0}}}, "ground_state": {"method": "r²SCAN+rVV10", "program": "dft", "energy_above_hull_meV_per_atom": 48, "magnetic_order": "none"}, "notes_on_the_results": {"notes": ["The remaining notes are on the crystal's structure and ground state.", "The crystal's relaxation began in space group Cmc2_1 with 8 atoms in the primitive cell, and ended within 0.03 Å of the higher symmetry of space group P6_3mc.", "Another structure of this formula, one from Alexandria in space group P6_3mc too but with its atoms arranged differently, lies 14 meV per atom below the crystal."]}, "run_times": {"this_property": ["r²SCAN+rVV10 single point with electric field gradients (8 atoms, 225 k-points): 18 s on 4 vCPUs (AMD EPYC)."]}}